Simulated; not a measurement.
{"material": "amorphous SiO₂/largely crystalline HfO₂ with an oxide layer of 75% Ce and 25% Lu", "family": "dipole layers between amorphous silica and largely crystalline hafnia", "design": {"dopant": "Lu", "codopant": "Ce", "share": 75}, "added_cations_1e14_per_cm2": {"Ce": 5.44, "Lu": 1.81}, "method": "Learned potentials made this structure. NEP89 quenched the two films, and PET-MAD relaxed them, and then, with every mass set to 25 u, melted the middle of the stack at 5000 K, held it at 3200 K for 4.5 ps, cooled it to 1400 K in 9 ps and then to 100 K, and relaxed it. r²SCAN at 500 eV (PAW, Γ point, dipole correction) then relaxed it for up to 12 steps, towards 0.12 eV/Å. Atoms tagged 0 stayed where the potentials put them, and those tagged 2 moved as one body. The undoped stacks' and crystalline oxides' values were calculated beforehand in the DFT code, with the same PAW files. A threshold shift is the vacuum step of a blank, which is the same stack with a layer of HfO₂, less this stack's.", "check_against_measurements": "This method missed its check: for six elements, differences between mean shifts were 0.32 V off, where 0.25 was allowed and predicting no change gives 0.44. That supports a large change's direction, and not its size. The other quantities are unchecked. No measured shift was compared for Ce. No measured shift was compared for Lu.", "limits": "There is no silicon channel, gate metal or fixed charge, and the layer was put at the interface by hand. The potentials have no explicit long-range electrostatics. PET-MAD's energies favour large dipoles more than r²SCAN's do, so it probably exaggerates differences between layers. The slab's free faces can set its gap. The melt's height is fixed by an assumed volume for each oxide, which the added thickness mostly repeats.", "note": "This is one small glass. Its step scatters from glass to glass by 0.6 to 1.2 V, depending on the layer, so only the mean of many is a prediction. A state's shares are as the DFT code divides it among the atoms, and another division would give other shares.", "zero_of_the_shifts": "The blank only adds HfO₂ to HfO₂, which should shift nothing, yet its vacuum step lies 0.26 ± 0.05 V from that of the stack with no layer, for an unknown cause. So the zero of these shifts is unsure by about that much, and those from the blank were mostly more negative than the measured ones.", "threshold_shift_of_all_cells_V": {"mean": -0.427, "standard_error": 0.062, "cells": 127, "mean_from_the_stack_with_no_layer": -0.159}, "r2SCAN": {"vacuum_step_hafnia_less_silica_eV": -0.466, "slab_gap_eV": 0.265, "highest_filled_state_shares": {"Si": 0.0, "O": 0.96, "Hf": 0.04, "Ce": 0.0, "Lu": 0.0}, "lowest_empty_state_shares": {"Si": 0.0, "O": 0.03, "Hf": 0.0, "Ce": 0.97, "Lu": 0.0}, "threshold_shift_V": -1.078, "largest_force_left_eV_per_angstrom": 0.096, "dopants": {"Ce": {"effective_coordination_number": 5.34, "oxygen_bond_angstrom": 2.256, "share_of_its_oxygens_on_Si": 0.3, "share_of_its_oxygens_on_Hf": 0.7}, "Lu": {"effective_coordination_number": 4.97, "oxygen_bond_angstrom": 2.18, "share_of_its_oxygens_on_Si": 0.11, "share_of_its_oxygens_on_Hf": 0.89}}, "Si_O_Si_bridges": 41, "oxygens_on_one_Si": 14, "O_O_bonds": 0}, "structure_from_the_learned_potentials": {"cell_angstrom": [10.5, 10.5, 29.0], "elements": "Si O Si Si Si O O O O Si O O Si O O O O O Si O O Si O O Si Si O Si O Si O O O O Si O O Si O Si O O O Si Si O Si Si Si O Si O O O Si O O O O O O O O Si O O O O O Si O O Hf O Hf O O O O O O Hf O O O Hf Hf O Hf O O Hf Hf Hf O O Hf O Hf O O Hf Hf Hf O Hf O O O Hf O O Hf Hf Hf O O O O O O Hf O O Hf O O O O O O O O O O Hf O O Hf Hf O O O O Ce O Ce Ce O O O O O Ce O Lu O O O O Ce Ce Lu O O O O", "tags": "00001001110001000001110011011001110110111000011011000011100110111100100022121212221221212222211121112112212222112212212112211122222111111211111111111111111111111111111", "positions_angstrom": [[8.664, 9.329, 6.069], [10.185, 8.838, 6.008], [7.684, 6.596, 5.922], [7.259, 2.282, 8.348], [0.017, 1.576, 10.274], [2.057, 10.131, 5.99], [5.978, 1.662, 7.555], [1.97, 9.13, 10.619], [3.776, 2.783, 13.477], [2.666, 2.32, 8.988], [9.453, 3.037, 5.076], [3.985, 9.291, 7.466], [4.941, 5.082, 6.096], [10.489, 0.104, 9.508], [10.035, 4.465, 7.325], [1.264, 8.725, 8.054], [8.048, 9.364, 7.59], [1.68, 3.224, 8.122], [7.469, 8.053, 8.389], [6.668, 8.727, 13.931], [3.685, 7.516, 9.667], [7.711, 9.555, 13.01], [6.226, 5.941, 5.579], [8.746, 0.332, 5.459], [5.212, 4.335, 9.046], [2.902, 7.859, 11.078], [8.416, 2.32, 7.233], [1.082, 5.272, 11.393], [4.032, 3.212, 9.262], [5.539, 1.998, 6.009], [4.389, 0.881, 5.738], [9.468, 2.738, 9.734], [10.256, 7.986, 10.113], [8.514, 0.129, 14.011], [3.386, 0.126, 6.78], [1.663, 1.916, 10.22], [0.61, 4.981, 9.828], [2.026, 5.938, 5.943], [8.792, 8.539, 12.312], [5.98, 0.402, 10.621], [6.801, 3.808, 8.594], [6.88, 1.986, 5.086], [7.811, 8.13, 5.321], [4.512, 8.522, 8.767], [0.859, 4.606, 8.239], [4.179, 0.185, 13.81], [4.751, 1.553, 13.093], [1.22, 8.806, 6.433], [9.352, 5.064, 13.457], [5.762, 4.895, 10.443], [9.922, 4.499, 5.696], [8.8, 5.603, 5.3], [1.813, 5.718, 7.544], [5.887, 7.891, 8.248], [8.854, 7.782, 10.89], [1.663, 4.048, 12.236], [7.013, 1.444, 9.768], [4.932, 5.23, 7.699], [3.539, 5.602, 5.477], [3.834, 8.137, 12.358], [4.935, 1.331, 11.474], [0.9, 5.006, 5.18], [5.129, 9.804, 9.764], [0.739, 9.16, 9.546], [7.752, 8.428, 9.907], [7.841, 8.947, 16.486], [4.967, 3.49, 5.785], [1.839, 7.519, 5.69], [6.203, 2.002, 13.718], [8.409, 1.913, 5.662], [7.998, 6.759, 7.537], [3.024, 1.074, 8.023], [6.333, 5.176, 22.398], [7.445, 3.426, 22.108], [8.344, 6.844, 20.175], [10.166, 10.423, 21.91], [6.595, 1.837, 20.244], [7.775, 1.677, 23.922], [8.409, 6.172, 14.116], [4.966, 1.673, 23.874], [10.165, 3.419, 21.906], [3.669, 10.423, 23.497], [7.536, 4.861, 16.344], [2.197, 10.422, 22.105], [7.446, 10.428, 22.109], [7.826, 6.908, 15.937], [1.081, 1.673, 22.387], [6.612, 5.369, 20.234], [1.083, 8.673, 22.39], [2.525, 8.674, 23.92], [2.524, 1.676, 23.913], [8.921, 3.423, 23.495], [1.083, 5.172, 22.388], [5.593, 1.575, 18.508], [10.336, 0.145, 16.62], [4.297, 7.533, 19.169], [6.334, 8.677, 22.396], [0.791, 1.675, 14.105], [7.304, 9.08, 18.56], [1.288, 5.225, 20.284], [4.917, 10.426, 21.914], [2.467, 6.767, 19.674], [2.001, 3.381, 14.127], [8.92, 10.425, 23.497], [7.777, 5.174, 23.924], [0.203, 3.582, 19.682], [10.219, 1.674, 23.867], [4.967, 5.175, 23.873], [2.195, 6.923, 22.106], [6.331, 1.676, 22.398], [9.28, 8.461, 19.328], [9.795, 6.315, 16.475], [3.669, 6.922, 23.498], [3.667, 3.423, 23.497], [3.603, 9.161, 18.151], [10.164, 6.922, 21.906], [4.967, 8.673, 23.87], [6.296, 3.548, 18.293], [2.524, 5.173, 23.919], [8.641, 2.343, 15.531], [3.78, 2.189, 18.368], [8.923, 6.924, 23.498], [7.777, 8.68, 23.924], [0.754, 1.708, 20.17], [7.548, 3.597, 19.82], [2.066, 6.526, 11.38], [4.916, 6.924, 21.914], [10.219, 5.171, 23.863], [4.916, 3.423, 21.915], [2.196, 3.425, 22.102], [10.219, 8.668, 23.866], [3.409, 5.185, 18.559], [7.482, 6.956, 18.207], [3.936, 9.453, 16.277], [2.163, 4.889, 15.514], [8.385, 0.416, 16.328], [6.881, 8.402, 20.352], [7.445, 6.927, 22.114], [9.436, 1.973, 13.563], [2.916, 3.621, 17.26], [1.471, 8.56, 20.219], [4.68, 4.209, 16.35], [9.975, 1.364, 11.784], [5.423, 10.026, 18.577], [0.169, 10.19, 19.258], [8.476, 3.786, 12.801], [6.333, 3.208, 15.494], [4.515, 8.612, 14.338], [5.744, 6.96, 16.128], [8.364, 6.231, 10.839], [6.949, 10.298, 11.787], [2.075, 7.531, 17.846], [9.139, 5.008, 20.033], [1.791, 0.114, 15.66], [10.274, 4.119, 14.445], [9.572, 4.1, 16.632], [6.436, 1.318, 16.658], [10.292, 5.732, 12.312], [1.847, 8.567, 14.963], [2.504, 2.197, 15.865], [7.941, 4.26, 10.612], [5.45, 5.78, 17.997], [1.3, 6.807, 16.047], [2.032, 10.358, 18.063], [9.061, 3.037, 18.565], [0.947, 3.865, 17.836], [8.315, 0.286, 18.374]]}, "structure_after_r2SCAN": {"cell_angstrom": [10.5, 10.5, 29.0], "elements": "Si O Si Si Si O O O O Si O O Si O O O O O Si O O Si O O Si Si O Si O Si O O O O Si O O Si O Si O O O Si Si O Si Si Si O Si O O O Si O O O O O O O O Si O O O O O Si O O Hf O Hf O O O O O O Hf O O O Hf Hf O Hf O O Hf Hf Hf O O Hf O Hf O O Hf Hf Hf O Hf O O O Hf O O Hf Hf Hf O O O O O O Hf O O Hf O O O O O O O O O O Hf O O Hf Hf O O O O Ce O Ce Ce O O O O O Ce O Lu O O O O Ce Ce Lu O O O O", "tags": "00001001110001000001110011011001110110111000011011000011100110111100100022121212221221212222211121112112212222112212212112211122222111111211111111111111111111111111111", "positions_angstrom": [[8.664, 9.329, 6.069], [10.185, 8.838, 6.008], [7.684, 6.596, 5.922], [7.259, 2.282, 8.348], [0.028, 1.54, 10.23], [2.057, 10.131, 5.99], [5.978, 1.662, 7.555], [1.96, 9.127, 10.627], [3.907, 2.783, 13.306], [2.667, 2.318, 8.983], [9.453, 3.037, 5.076], [3.985, 9.291, 7.466], [4.941, 5.082, 6.096], [10.486, 0.082, 9.453], [10.035, 4.465, 7.325], [1.264, 8.725, 8.054], [8.048, 9.364, 7.59], [1.68, 3.224, 8.122], [7.469, 8.053, 8.389], [6.831, 8.68, 13.855], [3.668, 7.511, 9.631], [7.846, 9.544, 12.942], [6.226, 5.941, 5.579], [8.746, 0.332, 5.459], [5.202, 4.335, 9.038], [2.935, 7.879, 11.057], [8.416, 2.32, 7.233], [1.161, 5.281, 11.349], [4.032, 3.213, 9.259], [5.539, 1.998, 6.009], [4.389, 0.881, 5.738], [9.47, 2.726, 9.731], [10.282, 7.932, 10.041], [8.645, 0.112, 13.934], [3.386, 0.126, 6.78], [1.663, 1.887, 10.199], [0.629, 5.004, 9.813], [2.026, 5.938, 5.943], [8.926, 8.521, 12.261], [6.049, 0.358, 10.586], [6.793, 3.801, 8.605], [6.88, 1.986, 5.086], [7.811, 8.13, 5.321], [4.512, 8.522, 8.767], [0.859, 4.606, 8.239], [4.36, 0.189, 13.781], [4.899, 1.548, 13.027], [1.22, 8.806, 6.433], [9.494, 5.029, 13.384], [5.765, 4.892, 10.439], [9.922, 4.499, 5.696], [8.8, 5.603, 5.3], [1.813, 5.718, 7.544], [5.887, 7.891, 8.248], [8.915, 7.721, 10.864], [1.728, 4.01, 12.123], [7.071, 1.414, 9.742], [4.932, 5.23, 7.699], [3.539, 5.602, 5.477], [3.938, 8.19, 12.265], [5.022, 1.309, 11.41], [0.9, 5.006, 5.18], [5.16, 9.783, 9.753], [0.745, 9.144, 9.534], [7.765, 8.343, 9.92], [8.084, 8.877, 16.34], [4.967, 3.49, 5.785], [1.839, 7.519, 5.69], [6.353, 2.036, 13.608], [8.409, 1.913, 5.662], [7.998, 6.759, 7.537], [3.024, 1.074, 8.023], [6.679, 4.986, 22.198], [7.791, 3.236, 21.907], [8.657, 6.682, 19.982], [10.512, 10.234, 21.71], [6.875, 1.661, 20.049], [8.122, 1.487, 23.721], [8.457, 6.063, 14.0], [5.313, 1.483, 23.673], [10.511, 3.229, 21.706], [4.015, 10.233, 23.296], [7.756, 4.811, 16.3], [2.543, 10.232, 21.904], [7.793, 10.238, 21.908], [8.023, 6.859, 15.827], [1.428, 1.483, 22.187], [6.932, 5.197, 20.02], [1.429, 8.483, 22.189], [2.871, 8.484, 23.719], [2.87, 1.486, 23.713], [9.267, 3.233, 23.294], [1.429, 4.982, 22.188], [5.795, 1.415, 18.372], [10.587, 0.044, 16.427], [4.59, 7.383, 19.012], [6.68, 8.487, 22.196], [0.965, 1.64, 13.993], [7.534, 8.957, 18.418], [1.588, 5.044, 20.091], [5.263, 10.236, 21.714], [2.78, 6.594, 19.552], [2.16, 3.344, 13.99], [9.266, 10.236, 23.296], [8.124, 4.984, 23.724], [0.484, 3.422, 19.512], [10.565, 1.484, 23.666], [5.314, 4.985, 23.672], [2.542, 6.733, 21.906], [6.677, 1.486, 22.197], [9.569, 8.331, 19.185], [10.028, 6.274, 16.274], [4.016, 6.732, 23.298], [4.013, 3.233, 23.297], [3.802, 9.008, 18.04], [10.51, 6.732, 21.706], [5.313, 8.483, 23.669], [6.557, 3.355, 18.092], [2.87, 4.983, 23.718], [8.847, 2.295, 15.47], [4.007, 2.082, 18.167], [9.269, 6.734, 23.297], [8.123, 8.49, 23.723], [1.055, 1.534, 19.964], [7.824, 3.407, 19.613], [2.166, 6.517, 11.388], [5.262, 6.734, 21.713], [10.565, 4.981, 23.663], [5.262, 3.234, 21.714], [2.542, 3.235, 21.901], [10.565, 8.479, 23.665], [3.721, 5.013, 18.478], [7.775, 6.858, 18.028], [4.142, 9.394, 16.177], [2.385, 4.846, 15.354], [8.636, 0.332, 16.242], [7.162, 8.201, 20.166], [7.791, 6.737, 21.913], [9.608, 1.938, 13.507], [3.168, 3.553, 17.104], [1.826, 8.41, 20.003], [4.907, 4.182, 16.21], [9.998, 1.275, 11.723], [5.647, 9.871, 18.431], [0.42, 10.06, 19.141], [8.678, 3.736, 12.693], [6.582, 3.12, 15.484], [4.696, 8.557, 14.254], [5.951, 6.922, 16.041], [8.44, 6.162, 10.875], [7.039, 10.26, 11.736], [2.394, 7.352, 17.668], [9.437, 4.844, 19.805], [2.066, 0.075, 15.536], [10.435, 4.092, 14.357], [9.814, 4.069, 16.532], [6.657, 1.17, 16.528], [10.427, 5.788, 12.306], [2.148, 8.508, 14.793], [2.747, 2.15, 15.691], [7.915, 4.212, 10.627], [5.731, 5.667, 17.9], [1.536, 6.755, 15.865], [2.25, 10.233, 17.894], [9.35, 2.841, 18.393], [1.201, 3.785, 17.66], [8.577, 0.144, 18.264]]}, "run_times": ["melt and quench of 2 cells with the learned potential PET-MAD, 64 runs (167 atoms): 2,022 to 11,481 s each on 4 vCPUs (AMD EPYC, Intel Xeon).", "r²SCAN relaxation, 128 runs (167 atoms): 419 to 11,751 s each on 16 vCPUs (AMD EPYC, Intel Xeon).", "HSE06 single point, 4 runs (167 atoms): 603 to 1,278 s each on 16 vCPUs (AMD EPYC, Intel Xeon)."]}